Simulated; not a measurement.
{"formula": "La2Pd6SnB", "space_group": "R-3m", "property": "Bader charges", "method": {"name": "r²SCAN, with Bader's analysis of the density", "program": "our DFT code", "known_error": "In our tests on over 100 crystals, our DFT code's and VASP's mean charges of an element differed by 0.01 e in the median, and by about 0.3 e at most, in perchlorates, where our DFT code's match a calculation with all the electrons."}, "notes": ["A Bader charge is not an oxidation state: in a salt it's usually smaller, and in an alloy it also counts how the atoms share the space.", "Our own script averages the atoms' charges, and gives any maximum of the density on a bond between two like atoms of a non-metal or metalloid to those atoms.", "Electrons between the atoms, as in an electride, count as an atom's unless the density has a maximum there.", "The values leave out spin–orbit coupling."], "values": {"mean_charges_e": {"La": 1.62, "Pd": -0.57, "Sn": -0.01, "B": 0.19}, "mean_basin_volumes_Å3": {"La": 22.2, "Pd": 20.2, "Sn": 22.8, "B": 6.2}}, "structure": {"cell": {"a": 5.807, "c": 20.012}, "sites": [["La", "6c", 0, 0, 0.2674], ["Pd", "18h", 0.1637, 0.8363, 0.1072], ["Sn", "3a", 0, 0, 0], ["B", "3b", 0, 0, 0.5]], "relaxed_in": "r²SCAN", "starting_structure": "a calculated one from the Alexandria database"}, "ground_state": {"method": "r²SCAN", "program": "our DFT code", "energy_above_hull_meV_per_atom": 55, "magnetic_order": "none"}, "run_times": {"this_property": ["Our DFT code, r²SCAN single point with Bader charges (10 atoms, 675 k-points): 64 s on 4 vCPUs (Intel Xeon)."]}}